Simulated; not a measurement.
{"formula": "SrGaF6", "space_group": "R-3m", "property": "magnetic moments under pressure", "method": {"name": "r²SCAN, from cells of slightly less and more volume with the shape and atoms relaxed, at 0 K", "program": "dft", "known_error": "In our tests of r²SCAN on three strongly magnetic metals, the net moment's fall with pressure was within 12% of the measured one in two of them, but three times too small in YFe₂, and in 29 crystals whose d ln m/d ln V was 1 or more, another meta-GGA found no magnetic order in half, and typically differed by a factor of two in the rest."}, "notes": ["The remaining notes are on the crystal's structure and ground state.", "r²SCAN can give a metal moments that are too large, or that the real one lacks, and can choose the wrong order."], "caution": "Some of these results are doubtful; see the notes after them.", "values": {"log_moment_slope_with_log_volume": 0.05, "hydrostatic_bulk_modulus_GPa": 71.8}, "structure": {"cell": {"a": 7.032, "c": 7.082}, "sites": [["Sr", "3a", 0, 0, 0], ["Ga", "3b", 0, 0, 0.5], ["F", "18h", 0.1216, 0.8784, 0.6639]], "relaxed_in": "r²SCAN", "starting_structure": "a calculated one from the Alexandria database"}, "ground_state": {"method": "r²SCAN", "program": "dft", "energy_above_hull_meV_per_atom": 108, "magnetic_order": "ferromagnetic", "kind_of_order_is_decided_in_this_method": false}, "notes_on_the_results": {"notes": ["With 2% less and more volume (steps of 0.02 in ln V), and the shape and atoms relaxed, in the same magnetic order, the pressure changes by +1.52 and −1.35 GPa, which is a bulk modulus of 71.8 GPa. Each 1% of volume changes a by 0.31% and c by 0.37%.", "The integral of the spin density's size, which is 0.14 μB per atom, changes by −0.09% when squeezed and by +0.09% when stretched, so d ln m/d ln V is 0.05. The net moment doesn't change.", "In this method a strain lowers the structure's energy, so it is mechanically unstable, and these results are for it with its symmetry kept.", "The remaining notes are on the crystal's structure and ground state.", "The magnetic order is undecided, since the lowest states are too close to rank with confidence.", "The crystal's carriers and moments are those of holes in its anions' p bands. A functional without exact exchange spreads such holes too far, and so can a hybrid on the same symmetric structure. A real crystal would probably trap them, on single anions or in bonds between two, and not be a magnetic metal."]}, "run_times": {"this_property": ["r²SCAN relaxation in a fixed cell, 5 runs (8 atoms, 1,008 k-points, spin-polarised): from 11 s (1 step) to 16 s (3 steps) on 16 vCPUs, summing to 67 s."]}}